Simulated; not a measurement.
{"formula": "YbCoC2", "space_group": "Amm2", "property": "electron–phonon coupling and superconductivity", "method": {"name": "An attempt at harmonic phonons and their coupling to the electrons by linear response in r²SCAN, without spin–orbit coupling, and then at the isotropic Eliashberg equations, with an assumed μ* of 0.13, the conventional value (arXiv:cond-mat/9604124), which we take at the phonons' root mean square energy", "program": "dft", "known_error": "In our tests on 39 superconductors it gave 0.3 to 5.5 times the measured transition temperature, and typically 1.3 times, on 20 its λ was typically 1.5 times the value inferred from experiment, and a few metals that hardly superconduct, or don't, got transitions of up to 12 K, but no crystal in those tests has f electrons among its bands."}, "notes": ["The remaining notes are on the crystal's structure and ground state.", "r²SCAN binds trivalent Yb too weakly, by about 0.6 eV for each Yb atom beyond its usual error, and divalent YbCl₂ by 0.4, in our tests against measurement. It also puts Yb's filled 4f levels too high, which narrows the gap of a compound of divalent Yb or closes it.", "r²SCAN can give a metal moments that are too large, or that the real one lacks, and can choose the wrong order."], "caution": "Some of these results are doubtful; see the notes after them.", "values": {"electron_phonon_coupling_lambda": null, "superconducting_temperature_K": null}, "structure": {"cell": {"a": 3.562, "b": 4.468, "c": 5.877}, "sites": [["Yb", "2a", 0, 0, 0], ["Co", "2b", 0.5, 0, 0.387], ["C", "4e", 0.5, 0.1539, 0.6978]], "relaxed_in": "r²SCAN", "starting_structure": "a calculated one from the Materials Project"}, "ground_state": {"method": "r²SCAN", "program": "dft", "energy_above_hull_meV_per_atom": 0, "magnetic_order": "ferromagnetic"}, "notes_on_the_results": {"notes": ["No value is given. The ground state has moments, which a run in PBEsol didn't keep, and this calculation is of the crystal without them.", "The run for the linear response has 2.5 times as many states at the Fermi level as the ground state's, so its coupling could be that of another state. Relaxed again, its volume is 0.3% larger. The run's numbers follow all the same. They may be far off.", "The DFT code relaxed the crystal again in r²SCAN, where its volume is 0.3% larger. Linear response gave its harmonic phonons and their coupling to the electrons, on a mesh that stands for a supercell 11 Å wide. The electrons' smearing of 0.4 eV, with which the phonons were calculated, can hide a weak charge-density wave. For the sums over the Fermi surface, the phonons and their coupling were interpolated onto a much denser mesh.", "Coupling: λ = 0.24, with 1.12 states per eV per atom at r²SCAN's Fermi level. The phonons that couple have a logarithmic mean of 33.8 meV and a root mean square of 52.5 meV, so λ⟨ω²⟩ = 674 meV². That product goes inversely as the mass of the atoms that move, so it weighs light atoms most, and compares the strength of scattering only between crystals of like masses. The highest phonon is 163.6 meV.", "Phonons under 34.9 meV give half of λ. By wavevector, the 39% of the zone that couples most strongly gives half. The three lowest of the 12 branches give 19%. By the atoms that move, Yb gives 0.05, Co gives 0.08 and C gives 0.11.", "Transition: the isotropic Eliashberg equations give none down to 0.1 K with an assumed repulsion of μ* = 0.13, or even 0.10.", "The coupling makes the electrons 1 + λ = 1.24 times as heavy, and with that their heat capacity over the temperature is γ = 13.09 mJ/(mol K²) per formula unit. The bands alone give a plasma energy of E = 2.5 eV and a Fermi speed of v = 0.16 × 10⁶ m/s, in the mean over directions. With no isotropic transition, no gap, penetration depth or coherence length is given.", "With an eighth of the points on the mesh for the Fermi surface, λ comes out within 1%. The full mesh's density of states is within 3% of the converged one. The phonons' own mesh wasn't refined. At q = (0, 0, 1), q = (0, 0.5, 0.5), q = (0.5, 0, 1) and q = (0.5, 0.5, 0.5) in the reciprocal axes of the cell that is given, where a distortion would double the primitive cell, the phonons are merely interpolated, so an instability there could be missed.", "r²SCAN treats the f electrons of Yb as ordinary band electrons, which is wrong where they are nearly localised. Their repulsion, which is left out, makes them heavier, and can break pairs or bind them without phonons, so the real heat capacity and transition may be quite different. Semilocal functionals put Yb's filled 4f levels too high, which makes metals of some of its compounds that are really insulators, and this may be one. Spin–orbit coupling is left out, which may matter with Yb.", "The remaining notes are on the crystal's structure and ground state.", "Spin–orbit coupling takes the ground state's density of states at the Fermi level from 0.44 to 0.57 per eV per atom."]}, "run_times": {"this_property": ["r²SCAN single point (4 atoms, 180 k-points): 7 s on 4 vCPUs (Intel Xeon).", "r²SCAN relaxation (4 atoms, 800 k-points, 6 steps): 18 s on 4 vCPUs (Intel Xeon).", "r²SCAN relaxation (4 atoms, 4,500 k-points, 2 steps): 10 s on 16 vCPUs (AMD EPYC).", "r²SCAN DFPT electron–phonon coupling with its ground state, Boltzmann resistivity and Eliashberg equations (4 atoms, 972 k-points, 36-point q-mesh, 18,432-point fine k- and q-mesh): 41 min on 60 vCPUs (Intel Xeon).", "Together these used 41 vCPU-hours."]}}